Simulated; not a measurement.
{"formula": "Ba2UO2(PO4)2", "space_group": "P-1", "property": "lattice thermal conductivity", "of": {"temperature_K": 600}, "method": {"name": "the phonons' Boltzmann equation with three-phonon, four-phonon and isotope scattering, and wave-like tunnelling between branches, on forces from r²SCAN", "program": "The DFT code, phono3py 4.13 and FourPhonon 1.3, with our own scripts for the force constants", "known_error": "In our tests near 300 K, some in PBEsol, crystals that were too anharmonic for this method or had imaginary modes came out at 0.3 to 4 times the measured value."}, "notes": ["An element's sites are numbered in the order in which the structure lists them.", "Wavevectors q are in the reciprocal axes of the conventional cell.", "The vibrations are calculated without spin–orbit coupling, which can shift them with such heavy atoms.", "The remaining notes are on the crystal's structure and ground state.", "Where empty 5f levels set the gap, that in r²SCAN can be far narrower than a hybrid functional's, and we haven't tested it against measurement.", "With spin–orbit coupling a gap in r²SCAN is usually too narrow, so it needn't be nearer the real one than the gap without."], "caution": "Some of these results are doubtful; see the notes after them.", "values": {"conductivity_W_per_m_K": null}, "structure": {"cell": {"a": 6.755, "b": 8.674, "c": 9.163, "alpha": 105.51, "beta": 94.42, "gamma": 110.27}, "sites": [["Ba", "2i", 0.15, 0.0455, 0.2609], ["Ba", "2i", 0.1844, 0.5803, 0.8066], ["U", "2i", 0.4974, 0.7462, 0.2876], ["P", "2i", 0.2089, 0.821, 0.5298], ["P", "2i", 0.2258, 0.3086, 0.0364], ["O", "2i", 0.0019, 0.8086, 0.9617], ["O", "2i", 0.0572, 0.7212, 0.6154], ["O", "2i", 0.1426, 0.7391, 0.3517], ["O", "2i", 0.2071, 0.008, 0.5735], ["O", "2i", 0.2471, 0.5017, 0.1016], ["O", "2i", 0.2546, 0.2855, 0.8656], ["O", "2i", 0.3934, 0.2733, 0.1268], ["O", "2i", 0.4421, 0.834, 0.5619], ["O", "2i", 0.4133, 0.388, 0.6269], ["O", "2i", 0.4298, 0.8676, 0.1735]], "relaxed_in": "r²SCAN", "starting_structure": "a measured one from the Crystallography Open Database"}, "ground_state": {"method": "r²SCAN", "program": "dft", "energy_above_hull_meV_per_atom": 0, "magnetic_order": "none"}, "notes_on_the_results": {"notes": ["The conductivity isn't settled, since at 600 K the calculated widths of its phonons are on average 8.9% of their frequencies, and we trust this perturbation theory only up to 8%. Without four-phonon scattering, whose calculated rates are unsure once they are so high, the mean width would be 5.5%. The fitted force constants give no imaginary phonon.", "The solution itself came to 0.77 W/(m K), as a mean over directions. That and the figures below may be far off, and count as no values. In our tests, crystals that were too anharmonic mostly came out at 0.4 to 0.9 times their measured conductivities, but CuI at 4 times. The force constants were fitted to the forces in 142 randomly displaced supercells, with Born charges found by perturbation theory with r²SCAN.", "By direction, the solution came to 0.79 W/(m K) along a, 0.74 along b and 0.74 along c, and its principal values are 0.59, 0.72 and 0.99. The lowest lies 38° from b.", "The heat capacity is 2.31 MJ/(m³ K). In displacements as large as classical thermal motion's, the cubic forces are 20% of the harmonic ones. The strongest bonds set that figure, which says little of a loosely held atom. Over all the modes, most of which carry little heat, the phonons' widths are on average 8.9% of their frequencies, and would be 5.5% without four-phonon scattering. Four-phonon collisions make 28% of the scattering of those that carry the heat.", "Half of the heat is carried by phonons below 33 cm⁻¹, and nine tenths below 220, in a spectrum that reaches 1160 and whose widest gap runs from 607 to 781. Half is carried by free paths of over 8.0 nm, in modes that hold 0.37% of the heat capacity. Half is carried by phonons that are faster than 2.1 km/s, and half by those that live longer than 3.3 ps. These medians follow whichever modes still carry the heat, so more scattering can raise them.", "By frequency, in steps of 100 cm⁻¹ from zero, the shares of the heat are 86, 4, 3, 1, 0 and 2%, with 5% above 600. By branch, counted from the lowest at each wavevector, the first 6 carry 24, 27, 22, 4, 2 and 1%, and the other 84 together 20%.", "These are the 8 modes with the largest shares of the heat on this mesh of 175 wavevectors, each with its number of equivalent wavevectors, its frequency, speed and lifetime, and their joint share: branch 3 at q = (0, 1/5, 0), ×2, 34 cm⁻¹, 4.0 km/s, 5.8 ps, 4.6%; branch 3 at q = (0, 0, 1/5), ×2, 32 cm⁻¹, 4.2 km/s, 4.8 ps, 3.9%; branch 3 at q = (1/7, −1/5, 0), ×2, 40 cm⁻¹, 4.4 km/s, 3.9 ps, 3.7%; branch 2 at q = (0, 0, 1/5), ×2, 20 cm⁻¹, 2.6 km/s, 10 ps, 3.2%; branch 2 at q = (1/7, −1/5, 0), ×2, 23 cm⁻¹, 2.5 km/s, 9.8 ps, 3.1%; branch 3 at q = (1/7, 0, 0), ×2, 32 cm⁻¹, 3.9 km/s, 4.5 ps, 3.1%; branch 1 at q = (1/7, 0, 0), ×2, 11 cm⁻¹, 2.0 km/s, 13 ps, 2.3%; branch 1 at q = (0, 0, 1/5), ×2, 17 cm⁻¹, 2.2 km/s, 9.3 ps, 2.1%. The modes nearest Γ also stand for the longer waves that the mesh misses, so their shares, and those of the lowest frequencies, depend on the mesh. The four-phonon rates are sampled at random, so the lifetime and share of a mode that is scattered mostly that way can be far off.", "It would be 24% higher without four-phonon scattering, the same with one isotope of each element, and the same by relaxation times. Tunnelling between modes gives 51% of it, or 0.39 W/(m K), which is left out of the shares of the heat above. Our own correction for the longest sound waves, which phono3py's mesh samples poorly, gives 10% of the conductivity. In grains of 100 nm, whose walls scatter every phonon, it is 0.72 W/(m K), or 94% as much. That includes 0.39 W/(m K) of tunnelling, which was calculated again with the walls' scattering added to the modes' widths. Of the heat in those grains, tunnelling aside, half is carried below 35 cm⁻¹ and nine tenths below 260, and the lowest three branches carry 70%. With tunnelling, the conductivity within such a grain is 0.75 W/(m K) along a, 0.70 along b and 0.70 along c. Tunnelling isn't calculated again for the mean values without four-phonon scattering and with one isotope of each element, but is held at 0.39 W/(m K).", "By the fitted force constants, the lowest optical mode at Γ is 46 cm⁻¹, with 42% of its kinetic energy on U, 39% on Ba (36% on Ba2) and 18% on O; and the lowest mode of the waves that double the cell, at q = (0, 1/2, 1/2), is 26 cm⁻¹, with 37% of its kinetic energy on U, 28% on Ba (18% on Ba2 and 11% on Ba1) and 25% on O. Under 40 cm⁻¹ the fit can be off by tens of cm⁻¹, and can hide a weak instability. A mode can be low because its atoms are heavy, so these shares needn't show which atom is held most loosely.", "At 600 K its phonons are strongly damped. Heat then also shifts their frequencies, which is left out, and can change the value by a third or more.", "A separate calculation of its harmonic spectrum, by frozen waves, found no imaginary mode at its own wavevectors."]}, "run_times": {"this_property": ["Drawing of randomly displaced supercells: 5 s on 4 vCPUs (AMD EPYC).", "r²SCAN single point, 146 runs: from 9 s (90 atoms, 4 k-points) to 90 s (150 atoms, 2 k-points) on 16 vCPUs, summing to 78 min.", "r²SCAN DFPT permittivity and Born charges with their ground state (30 atoms, 36 k-points, 4×4×4 k-mesh for the field's response in a reduced basis): 6.9 min on 16 vCPUs (Intel Xeon).", "phono3py and FourPhonon, phonon Boltzmann transport with three-phonon scattering and randomly sampled four-phonon processes, after a fit of force constants to given forces (30 atoms, 175 three-phonon q-points): 26 min on 32 vCPUs (AMD EPYC).", "Together these used 36 vCPU-hours."]}}